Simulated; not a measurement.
{"formula": "Ba8Pt3Au2", "space_group": "C2/m", "property": "Bader charges", "method": {"name": "r²SCAN, with Bader's analysis of the density", "program": "our DFT code", "known_error": "In our tests on over 100 crystals, our DFT code's and VASP's mean charges of an element differed by 0.01 e in the median, and by about 0.3 e at most, in perchlorates, where our DFT code's match a calculation with all the electrons."}, "notes": ["Sites are numbered by element in the order of the structure's list, and are given only where an element's atoms differ by 0.05 e or more.", "A Bader charge is not an oxidation state: in a salt it's usually smaller, and in an alloy it also counts how the atoms share the space.", "Our own script averages the atoms' charges, and gives any maximum of the density on a bond between two like atoms of a non-metal or metalloid to those atoms.", "Electrons between the atoms, as in an electride, count as an atom's unless the density has a maximum there.", "The values leave out spin–orbit coupling."], "values": {"mean_charges_e": {"Ba": 1.05, "Pt": -1.75, "Au": -1.59}, "charges_of_unlike_sites_e": {"Ba1": 1.08, "Ba2": 0.95, "Ba3": 1.09}, "mean_basin_volumes_Å3": {"Ba": 38.8, "Pt": 43.6, "Au": 57.9}}, "structure": {"cell": {"a": 16.749, "b": 9.058, "c": 7.79, "beta": 109.49}, "sites": [["Ba", "4i", 0.1081, 0, 0.4165], ["Ba", "4i", 0.3893, 0, 0.5869], ["Ba", "8j", 0.1164, 0.2355, 0.9087], ["Pt", "2a", 0, 0, 0], ["Pt", "4h", 0, 0.2556, 0.5], ["Au", "4i", 0.257, 0, 0.8354]], "relaxed_in": "r²SCAN", "starting_structure": "a calculated one from the Alexandria database"}, "ground_state": {"method": "r²SCAN", "program": "our DFT code", "energy_above_hull_meV_per_atom": 37, "magnetic_order": "none"}, "run_times": {"this_property": ["Our DFT code, r²SCAN single point with Bader charges (13 atoms, 189 k-points): 26 s on 16 vCPUs (AMD EPYC)."]}}